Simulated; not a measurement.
{"formula": "YScMg2", "space_group": "Fm-3m", "property": "magnetic ground state among collinear orders", "method": {"name": "r²SCAN", "program": "dft", "known_error": "On metals with no moment on V to Ni or in an f shell in our tests, it told rightly whether a magnet has a net moment or is an antiferromagnet in 4 of 7, gave moments to 7 of 18 that have no magnetic order, and made weak magnets' moments several times too large. Its competing phases and elements may have used any of our builds. Put on one zero, their energies agreed within 0.13 meV per atom in nine of ten, but about one magnetic run in fifty ended in another state."}, "notes": ["The moments are spins alone, and a site's is that within a sphere whose radius is about 0.4 of its atom's shortest bond."], "caution": "Some of these results are doubtful; see the notes after them.", "structure": {"cell": {"a": 7.411}, "sites": [["Y", "4a", 0, 0, 0], ["Sc", "4b", 0.5, 0.5, 0.5], ["Mg", "8c", 0.25, 0.25, 0.25]], "relaxed_in": "r²SCAN", "starting_structure": "a calculated one from the Materials Project"}, "values": {"magnetic_order": "ferromagnetic", "kind_of_order_is_decided_in_this_method": true, "net_moment_μB_per_formula_unit": 0.2, "magnetisation_T": 0.023, "site_moments_μB": {"Y": [0.13, -0.06], "Sc": [0.26, -0.12]}, "spin_polarisation_at_fermi_level_percent": -1, "list_of_orders": [{"order": "parallel spins", "energy_meV_per_magnetic_atom": -6.5}, {"order": "no moments", "energy_meV_per_magnetic_atom": 0}]}, "ground_state": {"method": "r²SCAN", "program": "dft", "energy_above_hull_meV_per_atom": 11}, "notes_on_the_results": {"notes": ["By their coarse meshes of k-points, the list's energies can be several meV off.", "The polarisation is averaged over about 0.1 eV, and is negative since it favours the minority spin.", "DFT often gives a metal weak moments that the real one lacks, so this one's may not be real.", "This is the lowest state found from five collinear starts. The list's distances and energies, per magnetic atom, are from rougher runs with fewer k-points, on the structure relaxed from parallel spins. With the full k-points, and relaxed only where that promised a gain, the best other state lies 6.6 meV per magnetic atom higher. The atoms that count as magnetic here are half of the Sc."]}}